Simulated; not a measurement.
{"formula": "Ca2Ni4InSb3", "space_group": "P-4m2", "property": "electric field gradients and quadrupole couplings", "method": {"name": "r²SCAN", "program": "our DFT code", "known_error": "In our tests on 74 crystals, 83 quadrupole couplings of various elements lay typically 10% from the measured ones, and within 25% four times in five, though small ones can be far off."}, "notes": ["The gradients are for atoms at rest. Vzz is the tensor's principal value of largest size. A coupling is the size of eQVzz/h, for the isotope's tabulated quadrupole moment Q (Stone, IAEA, INDC(NDS)-0833, 2021). A site's number counts its element's sites in the structure's order.", "Spin–orbit coupling is left out, which can move the gradients at and beside In and Sb. In our tests it moved some heavy elements' by next to nothing, and Bi's in Bi₂Se₃ by over half."], "caution": "Some of these results are doubtful; see the notes after them.", "values": {"sites": {"Ca": {"Vzz_1e21_V_per_m2": 0.72, "asymmetry": 0.96, "isotope": "43Ca", "quadrupole_coupling_size_MHz": 0.712, "highest_NQR_line_MHz": 0.137}, "Ni1": {"Vzz_1e21_V_per_m2": 0.47, "asymmetry": 0.0, "isotope": "61Ni", "quadrupole_coupling_size_MHz": 1.83, "highest_NQR_line_MHz": 0.913}, "Ni2": {"Vzz_1e21_V_per_m2": 0.33, "asymmetry": 0.0, "isotope": "61Ni", "quadrupole_coupling_size_MHz": 1.29, "highest_NQR_line_MHz": 0.645}, "Ni3": {"Vzz_1e21_V_per_m2": -2.14, "asymmetry": 0.82, "isotope": "61Ni", "quadrupole_coupling_size_MHz": 8.39, "highest_NQR_line_MHz": 4.64}, "In": {"Vzz_1e21_V_per_m2": -9.41, "asymmetry": 0.0, "isotope": "115In", "quadrupole_coupling_size_MHz": 176, "highest_NQR_line_MHz": 29.3}, "Sb1": {"Vzz_1e21_V_per_m2": -11.4, "asymmetry": 0.0, "Vzz_axis": "along c", "isotope": "121Sb", "quadrupole_coupling_size_MHz": 150, "highest_NQR_line_MHz": 44.9}, "Sb2": {"Vzz_1e21_V_per_m2": 0.45, "asymmetry": 0.13, "Vzz_axis": "at right angles to c", "isotope": "121Sb", "quadrupole_coupling_size_MHz": 5.96, "highest_NQR_line_MHz": 1.78}}}, "structure": {"cell": {"a": 4.342, "c": 10.32}, "sites": [["Ca", "2g", 0, 0.5, 0.2388], ["Ni", "1a", 0, 0, 0], ["Ni", "1b", 0.5, 0.5, 0], ["Ni", "2g", 0, 0.5, 0.6324], ["In", "1c", 0.5, 0.5, 0.5], ["Sb", "1d", 0, 0, 0.5], ["Sb", "2g", 0, 0.5, 0.8724]], "relaxed_in": "r²SCAN", "starting_structure": "a calculated one from the Alexandria database"}, "ground_state": {"method": "r²SCAN", "program": "our DFT code", "energy_above_hull_meV_per_atom": 31, "magnetic_order": "none"}, "notes_on_the_results": {"notes": ["At Sb2, a coarser mesh of k-points changes the gradient by 8%.", "By Löwdin's projections, Sb1's p orbital along the axis of Vzz holds 1.34 electrons, and the two across it 1.13 each on average; Sb2's p orbital along the axis of Vzz holds 1.30 electrons, and the two across it 1.28 each on average. These counts move charge from anions to cations, so they compare only between sites with like neighbours, and to about 0.03 electron. In our tests such counts followed large changes of a gradient, but not always those of about 10%.", "The gradient at Ni1, Ni2 and Ni3 is less sure than the known error says. In our repeats of gradients over 0.3 × 10²¹ V/m² that passed our other checks, our DFT code's and VASP's sizes differed by over a quarter at 17 of 48 sites of Ni and 12 of 44 of Ir, against 4% of all others.", "At Ca, Ni1, Ni2, Ni3 and In, a coarser mesh of k-points may change the gradient by up to a quarter, or by 0.04 × 10²¹ V/m² where it is small.", "Where the asymmetry is near 1, Vzz's sign and axis say little."]}, "run_times": {"this_property": ["Our DFT code, r²SCAN single point with electric field gradients (10 atoms, 2,000 k-points): 38 s on 16 vCPUs (AMD EPYC).", "Our DFT code, r²SCAN single point with electric field gradients (10 atoms, 968 k-points): 76 s on 4 vCPUs (AMD EPYC).", "Our DFT code, r²SCAN single point (10 atoms, 432 k-points): 46 s on 4 vCPUs (AMD EPYC).", "Together these used 18 vCPU-minutes."]}}